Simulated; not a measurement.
{"formula": "Rb2EuCdBi2", "space_group": "P-4m2", "property": "relaxed structure and formation energy", "method": {"name": "r²SCAN+rVV10", "program": "dft"}, "notes": ["A learned potential took the relaxation's first steps, and DFT finished it. No distortion of lower symmetry was looked for, except any that an order of spins or orbitals brings, so the crystal may be unstable against one.", "The values with spin–orbit coupling rest on a further run, with no atom moved and the spins started along c. All the others leave it out.", "The hull is built from a list of measured and predicted phases of these elements, in the same method. Most of those were relaxed by a learned potential and then loosely by DFT, which in a few left the potential's cell as it was.", "Without spin–orbit coupling, which lowers free atoms of Tl, Pb, Bi and Po, the cohesive energy is too high.", "Our list of phases has no other structure of this formula, so none was compared.", "r²SCAN can make the volume of a compound of divalent Eu 5% too small.", "Its gap is called direct or indirect in the zone of the magnetic cell, which is twice as large as the crystal's primitive cell and folds its bands. r²SCAN puts europium's filled 4f states too high, so the real gap may be much wider than r²SCAN's.", "With spin–orbit coupling a gap in r²SCAN+rVV10 is usually too narrow, so it needn't be nearer the real one than the gap without.", "r²SCAN+rVV10 can choose the wrong magnetic order, or give one to a crystal that really has none."], "values": {"formation_energy_eV_per_atom": -0.674, "energy_above_hull_meV_per_atom": 0, "cohesive_energy_eV_per_atom": 2.42, "band_gap_eV": 0.14, "gap_is_direct": false, "least_direct_gap_eV": 0.16, "density_g_per_cm3": 6.05, "volume_Å3_per_atom": 39.04, "magnetic_order": "antiferromagnetic", "kind_of_order_is_decided_in_this_method": true, "net_moment_μB_per_formula_unit": 0.0, "formation_energy_with_spin_orbit_eV_per_atom": -0.671, "band_gap_with_spin_orbit_eV": 0.0, "dimensions_of_bonding": 3, "is_polar": false, "nearest_neighbours_Å": {"Cd–Bi": 3.18, "Eu–Bi": 3.18, "Rb–Bi": 3.83}, "neighbours": {"Rb": "5 Bi (1 at 3.83 and 4 at 3.86 Å), 2 Eu at 4.03 Å, 2 Cd at 4.03 Å and 4 Rb at 4.47 Å", "Eu": "4 Bi at 3.18 Å, 4 Cd at 3.65 Å and 4 Rb at 4.03 Å", "Cd": "4 Bi at 3.18 Å, 4 Eu at 3.65 Å and 4 Rb at 4.03 Å", "Bi": "2 Eu at 3.18 Å, 2 Cd at 3.18 Å and 5 Rb (1 at 3.83 and 4 at 3.86 Å)"}, "lowest_mixture_of_other_formulas": [{"formula": "Rb4CdBi2", "space_group": "R-3m", "share_of_atoms": 0.433, "formation_energy_eV_per_atom": -0.459, "structure_is_from": "OQMD"}, {"formula": "Eu4Bi3", "space_group": "I-43d", "share_of_atoms": 0.289, "formation_energy_eV_per_atom": -1.138, "structure_is_from": "the Materials Project"}, {"formula": "RbCdBi", "space_group": "P4/nmm", "share_of_atoms": 0.258, "formation_energy_eV_per_atom": -0.422, "structure_is_from": "OQMD"}, {"formula": "EuCd11", "space_group": "Pm-3m", "share_of_atoms": 0.021, "formation_energy_eV_per_atom": -0.175, "structure_is_by_analogy": true}], "energy_above_that_mixture_meV_per_atom": -35}, "structure": {"cell": {"a": 5.167, "c": 8.774}, "sites": [["Rb", "2g", 0, 0.5, 0.353], ["Eu", "1a", 0, 0, 0], ["Cd", "1b", 0.5, 0.5, 0], ["Bi", "2g", 0, 0.5, 0.7893]], "relaxed_in": "r²SCAN+rVV10", "before_relaxation": {"source": "a calculated one from the Open Quantum Materials Database", "space_group": "P-4m2", "cell": {"a": 5.206, "c": 8.872}, "sites": [["Rb", "2g", 0, 0.5, 0.3496], ["Eu", "1a", 0, 0, 0], ["Cd", "1b", 0.5, 0.5, 0], ["Bi", "2g", 0, 0.5, 0.7904]]}}, "notes_on_the_results": {"notes": ["The formation energy is relative to bcc Rb, distorted bcc Eu (antiferromagnetic in r²SCAN+rVV10), hcp Cd and rhombohedral Bi.", "The relaxed crystal is itself among the listed phases, one from OQMD.", "With spin–orbit coupling it has no gap, as the valence and conduction bands touch."], "on_the_method": {"known_error": "On compounds with a large volume per atom in our tests, it missed measured formation enthalpies by 0.06 eV per atom and volumes by 1.7% on average. Its competing phases and elements may have used any of our builds. Put on one zero, their energies agreed within 0.13 meV per atom in nine of ten, but about one magnetic run in fifty ended in another state."}}, "run_times": {"relaxation_and_ground_state": ["The learned potential PET-OMat, first guess at the structure, which DFT may not use (6 atoms): 8 s on 4 vCPUs (Intel Xeon).", "r²SCAN+rVV10 single point, 6 runs (spin-polarised): from 15 s (6 atoms, 36 k-points) to 31 s (12 atoms, 64 k-points, light settings) on 4 vCPUs (Intel Xeon), summing to 2.2 min.", "r²SCAN+rVV10 single point, 2 runs (12 atoms, 64 k-points, spin-polarised, light settings): 15 to 19 s each on 16 vCPUs (Intel Xeon).", "r²SCAN+rVV10 relaxation, 4 runs (spin-polarised): from 30 s (6 atoms, 150 k-points, 6 steps) to 43 s (6 atoms, 384 k-points, 4 steps) on 16 vCPUs (Intel Xeon), summing to 2.3 min.", "r²SCAN+rVV10 single point with band energies, 3 runs (12 atoms, spin-polarised): from 15 s (32 k-points, bands at 10 k-points) to 54 s (200 k-points, bands at 33 k-points) on 16 vCPUs, summing to 88 s.", "r²SCAN+rVV10+SOC single point with band energies (12 atoms, 32 k-points, bands at 10 k-points): 73 s on 16 vCPUs (Intel Xeon).", "Together these used 99 vCPU-minutes."]}}